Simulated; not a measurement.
{"step": "IrCl(CO)3* → IrCl(CO)2* + CO*", "covered_by": "Al*, 4 in the cell, or 3.9 a nm²", "face": "IrAl(110)", "about": "Part of a network of reactions for the thermal atomic layer deposition of IrAl on itself. The slab was cut from the crystal at rev-vdW-DF2's lattice (a = 3.006 Å), and is 6.5 Å thick, with its lowest 50% of atoms held and Al and Ir outermost. In rev-vdW-DF2 it had the lowest surface energy, by only 1 to 3%, of 8 endings of 5 low-index faces that aren't polar, each in its smallest cell, at chemical potentials midway between those of the film's equilibria with its two neighbouring solids. In rev-vdW-DF2's tests of this slab with Cl, CO and an adatom, a finer k-mesh than the energies' moved an energy of adsorption by up to 0.04 eV (2.2%), a wider cell (where the site was the same) by 0.02 eV (1.0%), and more held layers by 0.08 eV (4.1%), where the percentages are of those energies' mean size.", "method": "Plane-wave PAW DFT in our DFT code. rev-vdW-DF2 made the structures and vibrations, from starts that learned potentials proposed, and r²SCAN+rVV10, optB88-vdW and RPBE are single points on those structures. optB88-vdW is close kin to rev-vdW-DF2, so their agreement shows little. RPBE has no dispersion, so it binds large fragments too weakly, to the slab and to each other. A star marks what is adsorbed. Energies are electronic, with no zero-point energy unless they say so. PET-MAD ran with D3 dispersion. The slab is Al32Ir32, with its lowest 32 atoms held, in a cell of 1.02 nm² by 27.5 Å, with a dipole correction. Its k-mesh is 2×2 shifted for structures and 3×3 for energies, which are extrapolated from a Gaussian smearing of 0.2 eV. Each energy had a search for lower electronic states. rev-vdW-DF2's also tested for a magnet, and the other methods have spin only where it found one. In a bond or a structure the slab's atoms are marked (s) and the layer's (l), and z is from the slab's highest atom under the layer alone. Atoms count as bonded within 1.22 times the sum of their covalent radii plus 0.1 Å, and hollows of different stacking aren't told apart. Wavenumbers are with the slab held still, so by the reduced mass the stretch of a bond to one of its atoms is too low, by up to about half where that atom is much the lighter. The layer is held still too, so the stretch of a heavy atom's bond to one of its light atoms can be several times too low. The layer serves as the surface. Its atoms stay near their places in the lowest arrangement found in which all touch the slab, and none of the slab's moves by over about 1.8 Å. Each energy is taken against that layer alone. Whatever the equation names is added to the whole layer. Whether such a layer would form, or last at a process's temperature, isn't tested here. Each reactant and product is at its lowest found, in a cell of its own with the whole layer.", "the_layer_alone_in_rev-vdW-DF2": {"copies_by_their_bonds": {"Al to 2 Al and 2 Ir": 4}}, "search": "The learned potential PET-MAD began 18 scans and 40 guesses with the bonds half made, and refined the lowest.", "known_errors": ["Against 15 barriers of small molecules on Ru, Rh, Ir and NiAl, derived from measurements (three are those of functionals that match molecular beams, one of them RPBE), the mean absolute error was 0.41 eV (46% of the mean size) in rev-vdW-DF2, 0.50 (55%) in r²SCAN+rVV10, 0.35 (39%) in optB88-vdW and 0.16 (18%) in RPBE. On average rev-vdW-DF2 put the 7 from the gas 0.56 eV (77%) too low, the 5 splittings on the surface 0.29 eV (31%) too low and the 3 recombinations 0.28 eV (22%) too high. In rev-vdW-DF2, 29 differences between them of over 0.2 eV (0.87 on average) were 58% off, and 86% had the right sign. So rev-vdW-DF2 missed our pass mark (0.2 eV and 25%, with differences under 50% off and 85% right in sign). RPBE met it. Trends between faces are barely tested. No measured case had a halogen, a precursor or a large ligand, or was on Mo or a silicide.", "In all 26 whole reactions that were checked against tabulated enthalpies (of metal halides, carbonyls and RuO₄), all four methods put the way from the gaseous precursor to the film too far uphill, by a mean 1.6 to 1.9 eV a molecule (47% to 57% of the mean size). Their spread doesn't show this error, and how it's shared among the steps is unknown.", "That check is of clean faces. Among spectators only two values were checked, water's binding among O on Ru and CO's barrier to burning among O on Rh (with 0.44 of a layer, against the measured 0.5), and the mean absolute error was 0.18 eV (20% of the mean size) in rev-vdW-DF2, 0.33 (37%) in r²SCAN+rVV10, 0.18 (21%) in optB88-vdW and 0.27 (30%) in RPBE. These are too few for a pass.", "A lower arrangement may exist. A fragment that is no step's reactant has seldom had such a start.", "Of 161 random states and tops on covered faces, a search twice as long from another seed found one lower by over 0.1 eV for 29 (18%), by 1.12 eV at most, and only a higher one for 25. It found one for 1 of the 2 that had none.", "In 14 random cases with no spin in the narrower cells, VASP's r²SCAN+rVV10 gave the saddles' heights over their two ends within 0.008 eV of this program's on average (1.0% of their mean size), and 0.04 eV at worst."], "outcome": "Its barrier is unknown, which doesn't show that the step is slow. DFT converged no saddle on the lowest proposed path, and gave no sound estimate of its top.", "doubts": ["Some of these results are doubtful; see the notes after them."], "notes_on_the_results": {"doubts": ["In rev-vdW-DF2 4 of 6 starts of IrCl(CO)3* didn't stay as they were. The lowest of those became Ir(CO)3* + Cl*, 1.63 eV below the given state, which may be short-lived.", "On PET-MAD 81 of 112 starts of IrCl(CO)3* broke up, so it may split as it lands. Its state is only the lowest that stayed whole.", "In rev-vdW-DF2 4 of 5 starts of IrCl(CO)3* on the clean face didn't stay as they were. The lowest of those became Ir(CO)3* + Cl*, 0.40 eV below the given state, which may be short-lived.", "On PET-MAD 47 of 112 starts of IrCl(CO)3* on the clean face broke up, so it may split as it lands. Its state is only the lowest that stayed whole."]}, "run_times": ["a search for a fragment's layers with the learned potential PET-MAD (84 atoms): 885 s on 16 vCPUs (AMD EPYC).", "anneals by molecular dynamics, and relaxations with a learned potential, and not DFT (68 atoms): 103 s on one shared H100.", "relaxations with a learned potential, and not DFT (68 atoms): 1 s on one shared H100.", "rev-vdW-DF2 relaxation of a slab in our DFT code, 4 runs (68 atoms): 38 to 52 s each on 16 vCPUs (AMD EPYC).", "rev-vdW-DF2 single point on a slab in our DFT code, with a search for lower electronic states, 3 runs (68 atoms): 30 to 231 s each on 16 vCPUs (AMD EPYC, Intel Xeon).", "a search for a fragment's poses with the learned potential PET-MAD (76 atoms): 1,668 s on 16 vCPUs (Intel Xeon).", "a search for a step's saddles with the learned potential PET-MAD (76 atoms): 1,536 s on 16 vCPUs (AMD EPYC).", "rev-vdW-DF2 search for a saddle and its ends in our DFT code, with the learned potential PET-MAD choosing the steps, 2 runs (76 atoms): 1,983 to 2,953 s each on 16 vCPUs (AMD EPYC).", "r²SCAN+rVV10 single point on a slab in our DFT code, with a search for lower electronic states (68 atoms): 124 s on 16 vCPUs (AMD EPYC).", "optB88-vdW single point on a slab in our DFT code, with a search for lower electronic states (68 atoms): 75 s on 16 vCPUs (Intel Xeon).", "RPBE single point on a slab in our DFT code, with a search for lower electronic states (68 atoms): 22 s on 16 vCPUs (AMD EPYC).", "rev-vdW-DF2 relaxation of a held top in our DFT code, with the learned potential PET-MAD choosing the steps (76 atoms): 283 s on 16 vCPUs (Intel Xeon)."]}